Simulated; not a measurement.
{"formula": "NaIBr", "space_group": "C2/m", "property": "effective masses", "method": {"name": "r²SCAN+rVV10 without spin–orbit coupling or phonons, as the bare bands' conductivity masses, averaged over each edge's carriers at 300 K", "program": "The DFT code and BoltzTraP2 26.3.1", "known_error": "In our tests against HSE06 with spin–orbit coupling, r²SCAN's mean masses were 8% off for the electrons of 12 semiconductors and 13% off for the holes of nine, which were mostly too light."}, "notes": ["A carrier's mass is the harmonic mean over directions.", "The distance to the next band is the least at one k-point, among the states within 0.1 eV of the edge.", "Spin–orbit coupling on its heavy atoms can change the masses markedly.", "Values are capped at 50 mₑ. A heavier mass is only rough, and the interpolation's noise can make it far too light.", "Coordinates of k are in the reciprocal axes of the conventional cell.", "The remaining notes are on the crystal's structure and ground state.", "The gap of a halide in r²SCAN+rVV10 is typically 25 to 35% too narrow, by our tests."], "values": {"electron_mass_mₑ": 0.92, "electron_masses_by_direction_mₑ": {"at 12° from [10−1]": 0.36, "along b": 3.1, "at 22° from the normal to the ab plane": 6.3}, "electron_density_of_states_mass_mₑ": 1.9, "effective_density_of_conduction_states_at_300_K_per_cm3": 6.3e+19, "conduction_bottom_at": "zone-boundary point k = (0, 0, 0.5)", "distance_to_the_next_conduction_band_eV": 2.75, "hole_mass_mₑ": 1.3, "hole_masses_by_direction_mₑ": {"along b": 0.44, "at 30° from c": 41, "at 26° from [101]": "over 50"}, "hole_density_of_states_mass_mₑ": 5.6, "effective_density_of_valence_states_at_300_K_per_cm3": 3.3e+20, "valence_top_at": "zone-boundary point k = (0, 0, 0.5)", "distance_to_the_next_valence_band_eV": 0.57}, "structure": {"cell": {"a": 22.593, "b": 4.17, "c": 4.219, "beta": 96.37}, "sites": [["Na", "4i", 0.1773, 0, 0.2005], ["I", "4i", 0.4439, 0, 0.0959], ["Br", "4i", 0.3109, 0, 0.2974]], "relaxed_in": "r²SCAN+rVV10", "starting_structure": "a calculated one from the Alexandria database"}, "ground_state": {"method": "r²SCAN+rVV10", "program": "dft", "energy_above_hull_meV_per_atom": 71, "magnetic_order": "none"}, "notes_on_the_results": {"notes": ["Holes, whose edge lies at the zone-boundary point k = (0, 0, 0.5): 0.44 mₑ along b, 41.0 at 30° from c and 81 at 26° from [101], with a harmonic mean of 1.29. Their density-of-states mass, with all bands and valleys, is 5.57 mₑ. At the edge's own wavevector, the next band lies 1.13 eV lower. Among the states within 0.1 eV of the edge, that vertical distance falls to about 0.57 eV."]}, "run_times": {"this_property": ["r²SCAN+rVV10 single point with band energies (6 atoms, 49 k-points, bands at 83 k-points): 15 s on 4 vCPUs (Intel Xeon).", "r²SCAN+rVV10 single point with band energies, 4 runs (6 atoms, 49 k-points): from 5 s (bands at 279 k-points) to 6 s (bands at 320 k-points) on 16 vCPUs (Intel Xeon), summing to 21 s.", "BoltzTraP2, band interpolation and Boltzmann transport (6 atoms, 2 bands, 592 irreducible k-points): 6 s on 4 vCPUs (Intel Xeon).", "Together these used 7.0 vCPU-minutes."]}}